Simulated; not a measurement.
{"subject": "a clean grain boundary", "material": "Ta (bcc)", "boundary": "Σ3 (77-8)/(-1-14)[1-10] asymmetric tilt boundary", "method": "Plane-wave PAW DFT in our DFT code, at 0 K, without vibrations or spin–orbit coupling. The cell is a periodic bicrystal of 100 atoms, with two equivalent boundaries about 13 Å apart. r²SCAN relaxed its atoms (to 0.01 eV/Å, from a shaken start in place of the program's test for saddles) and its third vector, with the other two held at r²SCAN's bulk lattice. The boundary's energy is the bicrystal's excess over the perfect crystal, on the same k-points in the plane. The work of separation is the energy to part one boundary into two faces in the same repeat, so it has no plastic work and no larger reconstruction. The faces are as the cut leaves them, and may keep part of the boundary. r²SCAN relaxed the faces on a coarser mesh, and their energy is on the bicrystal's. The values in PBEsol and RPBE are single points on r²SCAN's structures, scaled evenly to each method's own bulk volume. The bicrystal's mesh has 54 k-points, a Gaussian smearing of 0.15 eV is extrapolated to none, and the smooth cutoff's middle is 450 eV in r²SCAN, 450 eV in PBEsol and 450 eV in RPBE. The search for lower electronic states was on for these energies.", "search": "Potentials only proposed the structures. 2,986 trials, many with annealing, varied the grains' slide and the boundary's number of atoms, in repeats of up to 2 coincidence cells. Most ran on the learned potential NEP89, and the learned potential PET-MAD ranked the best. The first two searches, which were independent, ended on the same energy. r²SCAN relaxed 2 candidates, and this is the lowest that ended soundly, or the simplest within 0.003 J/m² plus 0.7% of it. The cut is the weakest that the potential found among 92 flat and wavy ones, with the two weakest compared in r²SCAN.", "lab_check": "This sort missed its lab check, of clean boundaries in metals. The median of three of our higher-energy boundaries stood for a polycrystal. The energies were measured hot, and ours are at 0 K. Works of separation are unchecked.", "our_tests": "These are of samples from all our crystals. Of 62 boundaries searched again, about three times as long and from other seeds, 4 fell by 3 to 5% in energy and no other by over 1%. In 30, grains 1.7 times as thick changed the energy by 1.3% on average (at most 6.5%), and the excess volume by 0.03 Å (10% of its mean). Relaxing 13 again, with no symmetry and the program's own tolerances and test for saddles, left 12 within 0.5%, while one grain of the other transformed. On six, VASP's r²SCAN was within 3% of our DFT code's in the work of separation, and in the energy within 4%, or 0.003 J/m² for a twin of 0.02.", "doubts": ["Some of these results are doubtful; see the notes after them."], "geometry": {"disorientation_deg": 60.0, "lower_grain's_directions": {"x": "[1-10]", "y": "[-4-4-7]"}, "r²SCAN_lattice_constants_A": [3.305, 3.305, 3.305], "in_series": ["the misorientation of the (111) twin, on other planes through [1-10], at 74.2° (the plane's inclination to (111))"]}, "boundary_energy_J_m2": {"r²SCAN": 0.532, "PBEsol": 0.56, "RPBE": 0.505}, "work_of_separation_J_m2": {"r²SCAN": 5.36, "PBEsol": 5.47, "RPBE": 4.64}, "agreement": "The methods agree on the sign of the boundary's energy, and span 10% of r²SCAN's value. The methods agree on the sign of the work of separation, and span 15% of r²SCAN's value.", "r²SCAN_plain_faces": {"about": "r²SCAN relaxed the perfect crystal's slab, 14 Å thick or more and in its smallest repeat, at the flat cut on this plane that the potential found weakest. Where the grains' planes differ, it's the mean of their two slabs. The work to those faces is the work of that cleaving less the boundary's energy.", "work_of_cleaving_the_perfect_crystal_J_m2": 5.87, "work_of_separation_to_those_faces_J_m2": 5.34}, "r²SCAN_form": {"about": "A bond joins atoms within 3.99 Å. An atom is disturbed if its nearest shells, of twelve or more atoms, lie, as a root mean square, over a tenth of the shortest bond from their places in either grain. A hole's radius is the distance from its middle to the nearest nucleus. Counts are for one boundary.", "excess_volume_A3_per_A2": 0.05, "repeat_in_coincidence_cells": 1, "repeat's_area_A2": 69.5, "the_boundary's_plane_is": "no mirror or glide plane", "disturbed_atoms_per_nm2": 18.7, "net_bonds_missing_per_nm2": 0.0, "bonds_cut_in_separation_per_nm2": 61.9, "shortest_distances_A": {"bicrystal": {"Ta–Ta": 2.59}, "bulk": {"Ta–Ta": 2.86}}, "roomiest_hole's_radius_A": {"bicrystal": 2.01, "bulk": 1.85}}, "r²SCAN_sites": {"about": "The 12 most disturbed of the boundary's unlike sites, and then the bulk's.", "columns": ["element", "height_over_the_boundary_A", "in_each_repeat", "bonds", "shortest_bond_A", "mean_bond_A", "voronoi_volume_A3", "bader_charge_e"], "rows": [["Ta", -0.05, 1, 14, 2.59, 3.09, 17.6, -0.17], ["Ta", -0.86, 1, 12, 2.59, 2.95, 17.2, -0.29], ["Ta", -0.1, 1, 14, 2.83, 3.06, 18.5, 0.1], ["Ta", -0.27, 1, 14, 2.78, 3.11, 19.1, 0.0], ["Ta", 0.66, 1, 14, 2.83, 3.06, 18.5, 0.12], ["Ta", 0.58, 1, 16, 2.78, 3.23, 19.4, 0.0], ["Ta", -0.91, 1, 14, 2.85, 3.05, 18.3, 0.08], ["Ta", 0.79, 1, 14, 2.65, 3.08, 17.6, -0.1], ["Ta", 1.41, 1, 14, 2.83, 3.07, 18.7, 0.13], ["Ta", -1.1, 1, 15, 2.79, 3.16, 18.7, -0.02], ["Ta", -1.76, 1, 14, 2.85, 3.05, 18.2, 0.09], ["Ta", 1.56, 1, 13, 2.72, 3.01, 17.7, -0.1], ["Ta", "bulk", null, 14, 2.86, 3.05, 18.0, 0.0]]}, "r²SCAN_other_forms": [{"repeat_in_coincidence_cells": 2, "boundary_energy_J_m2": 0.591, "excess_volume_A3_per_A2": 0.08}], "r²SCAN_structure": {"about": "The relaxed bicrystal, in Cartesian Å. One boundary lies at z = 13.03, and the other at about 1.", "cell": [[4.674, 0.0, 0.0], [-2.337, 14.872, 0.0], [0.0, 7.471, 26.062]], "atoms": ["Ta 1.17 1.72 0.01", "Ta 3.51 6.48 0.13", "Ta 1.17 11.18 0.22", "Ta -1.17 14.08 0.84", "Ta 3.51 3.72 0.90", "Ta 1.17 8.09 1.06", "Ta -1.17 11.62 1.65", "Ta 3.51 0.99 1.70", "Ta 1.17 5.20 1.89", "Ta -1.17 9.05 2.27", "Ta 1.17 13.14 2.56", "Ta 1.17 2.34 2.74", "Ta 3.51 6.37 2.96", "Ta 1.17 10.39 3.31", "Ta -1.17 14.42 3.62", "Ta 3.51 3.60 3.73", "Ta 1.17 7.63 4.03", "Ta -1.17 11.65 4.43", "Ta 1.17 15.70 4.56", "Ta 1.17 4.88 4.77", "Ta 3.51 8.90 5.12", "Ta 1.17 12.93 5.41", "Ta 1.17 2.12 5.57", "Ta 3.51 6.17 5.83", "Ta 1.17 10.17 6.18", "Ta -1.17 14.22 6.42", "Ta 3.51 3.42 6.58", "Ta 1.17 7.44 6.91", "Ta -1.17 11.46 7.25", "Ta 1.17 15.52 7.40", "Ta 1.17 4.71 7.64", "Ta 3.51 8.70 8.00", "Ta 1.17 12.75 8.26", "Ta -1.17 16.82 8.42", "Ta 3.51 5.97 8.70", "Ta 1.17 9.99 9.05", "Ta -1.17 14.05 9.26", "Ta 3.51 3.22 9.39", "Ta 1.17 7.24 9.79", "Ta -1.17 11.27 10.10", "Ta 1.17 15.33 10.20", "Ta 1.17 4.48 10.51", "Ta 3.51 8.50 10.86", "Ta 1.17 12.53 11.09", "Ta -1.17 16.60 11.27", "Ta 3.51 5.82 11.55", "Ta 1.17 9.67 11.93", "Ta -1.17 13.89 12.12", "Ta 1.17 18.13 12.17", "Ta 1.17 6.78 12.76", "Ta -1.17 11.15 12.93", "Ta 1.17 15.67 12.98", "Ta -1.17 18.57 13.61", "Ta 3.51 8.40 13.69", "Ta 1.17 13.15 13.82", "Ta 3.51 5.65 14.44", "Ta -1.17 15.59 14.51", "Ta 1.17 10.54 14.59", "Ta 1.17 17.81 15.22", "Ta 1.17 7.88 15.32", "Ta -1.17 12.82 15.33", "Ta 1.17 5.16 16.01", "Ta 1.17 15.06 16.05", "Ta 3.51 10.07 16.08", "Ta -1.17 17.28 16.78", "Ta 3.51 7.32 16.82", "Ta 1.17 12.28 16.86", "Ta 1.17 19.46 17.56", "Ta -1.17 14.51 17.61", "Ta 1.17 9.51 17.63", "Ta 1.17 16.72 18.36", "Ta 1.17 6.75 18.39", "Ta 3.51 11.72 18.41", "Ta 1.17 13.95 19.15", "Ta -1.17 18.89 19.16", "Ta 3.51 8.93 19.19", "Ta -1.17 16.17 19.94", "Ta 1.17 11.17 19.94", "Ta 3.51 6.18 19.95", "Ta -1.17 13.41 20.70", "Ta 1.17 18.32 20.73", "Ta 1.17 8.39 20.73", "Ta 3.51 10.62 21.48", "Ta 1.17 15.59 21.50", "Ta -1.17 20.49 21.53", "Ta 1.17 12.83 22.26", "Ta 3.51 7.83 22.28", "Ta -1.17 17.76 22.33", "Ta 1.17 10.06 23.03", "Ta -1.17 15.02 23.07", "Ta 1.17 19.94 23.11", "Ta 3.51 12.27 23.81", "Ta 1.17 7.28 23.84", "Ta 1.17 17.19 23.88", "Ta 3.51 9.52 24.56", "Ta 1.17 14.47 24.56", "Ta -1.17 19.41 24.67", "Ta 1.17 11.80 25.30", "Ta 1.17 21.62 25.38", "Ta -1.17 16.69 25.45"]}, "notes_on_the_results": {"doubts": ["With all its atoms free, the cleaved cell's thin grains or its second boundary changed, and r²SCAN's work of separation was 5.34 J/m². So the half of it around that boundary was held, which can leave the work a few per cent high.", "On the final mesh the cleaved cell has a force of 0.2 eV/Å left, counting its held atoms.", "In r²SCAN the cleaved cell is spin-polarised."]}, "run_times": ["search for the boundary's low forms, on the learned potential NEP89 (in LAMMPS) and the learned potential PET-MAD, 2 runs: 447 to 1,021 s each on 16 vCPUs (Intel Xeon).", "r²SCAN relaxation of the bulk, in our DFT code (1 atoms): 16 s on 16 vCPUs (AMD EPYC).", "r²SCAN relaxation of one form of the boundary, with single points of it and of the perfect crystal, in our DFT code (100 atoms): 1,580 s on 16 vCPUs (Intel Xeon).", "r²SCAN relaxation of one form of the boundary, with single points of it and of the perfect crystal, in our DFT code (200 atoms): 4,029 s on 32 vCPUs (Intel Xeon).", "r²SCAN single points of the bicrystal and the perfect crystal, in our DFT code, 2 runs (100 to 200 atoms): 116 to 236 s each on one H100.", "search for the weakest cut, on the learned potential PET-MAD, 2 runs (100 atoms): 64 to 99 s each on 16 vCPUs (AMD EPYC).", "r²SCAN relaxation and single point of the cleaved cell, in our DFT code, 5 runs (54 to 100 atoms): 277 to 636 s each on one H100.", "PBEsol relaxation of the bulk, in our DFT code (1 atoms): 15 s on 16 vCPUs (AMD EPYC).", "PBEsol single points of the bicrystal and the perfect crystal, in our DFT code (100 atoms): 59 s on one H100.", "PBEsol single point of the cleaved cell, in our DFT code (100 atoms): 38 s on one H100.", "RPBE relaxation of the bulk, in our DFT code (1 atoms): 19 s on 16 vCPUs (AMD EPYC).", "RPBE single points of the bicrystal and the perfect crystal, in our DFT code (100 atoms): 59 s on one H100.", "RPBE single point of the cleaved cell, in our DFT code (100 atoms): 46 s on one H100.", "search for the perfect crystal's weakest flat cut, on the learned potential PET-MAD (54 atoms): 32 s on 8 vCPUs (AMD EPYC).", "r²SCAN relaxation and single point of the cleaved cell, in our DFT code (18 atoms): 546 s on 8 vCPUs (AMD EPYC)."]}